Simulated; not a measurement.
{"formula": "BaLaGe", "space_group": "Cmcm", "property": "magnetic ground state among collinear orders", "method": {"name": "r²SCAN", "program": "dft", "known_error": "On metals with no moment on V to Ni or in an f shell in our tests, it told rightly whether a magnet has a net moment or is an antiferromagnet in 4 of 7, gave moments to 7 of 18 that have no magnetic order, and made weak magnets' moments several times too large. Its competing phases and elements may have used any of our builds. Put on one zero, their energies agreed within 0.13 meV per atom in nine of ten, but about one magnetic run in fifty ended in another state."}, "notes": ["The moments are spins alone, and a site's is that within a sphere whose radius is about 0.4 of its atom's shortest bond.", "r²SCAN can give a metal moments that are too large, or that the real one lacks, and can choose the wrong order."], "caution": "Some of these results are doubtful; see the notes after them.", "values": {"magnetic_order": "antiferromagnetic", "kind_of_order_is_decided_in_this_method": true, "net_moment_μB_per_formula_unit": 0.0, "site_moments_μB": {"La": [0.12, -0.12]}, "list_of_orders": [{"order": "the ground state's order (spins opposed in all of the La–La pairs at 3.74 Å, none at 4.48 Å and half at 7.06 Å)", "energy_meV_per_magnetic_atom": -13.4}, {"order": "spins opposed in all of the La–La pairs at 3.74 Å, none at 4.48 Å and all at 7.06 Å", "energy_meV_per_magnetic_atom": -13.3}, {"order": "spins opposed in all of the La–La pairs at 3.74 Å, none at 4.48 Å and none at 7.06 Å", "energy_meV_per_magnetic_atom": -12.5}, {"order": "spins opposed in all of the La–La pairs at 3.74 Å, all at 4.48 Å and half at 7.06 Å", "energy_meV_per_magnetic_atom": -12.1}, {"order": "parallel spins", "energy_meV_per_magnetic_atom": 0}]}, "structure": {"cell": {"a": 4.499, "b": 13.405, "c": 7.364}, "sites": [["Ba", "4c", 0, 0.2844, 0.25], ["La", "4a", 0, 0, 0], ["Ge", "4c", 0, 0.5947, 0.25]], "relaxed_in": "r²SCAN", "starting_structure": "a calculated one from the Alexandria database"}, "ground_state": {"method": "r²SCAN", "program": "dft", "energy_above_hull_meV_per_atom": 95}, "notes_on_the_results": {"notes": ["By their coarse meshes of k-points, the list's energies can be several meV off.", "Spins are opposed in all of the La–La pairs at 3.68 Å and in none at 4.50 Å. The spins form (012) layers 1.8 Å apart, two up and two down.", "This is the lowest state found from 11 collinear starts. The list's distances and energies, per La, are from rougher runs with fewer k-points, on the structure relaxed from parallel spins. With the two compared states relaxed and with the full k-points, this state lies 16.4 meV per La below parallel spins. Most of the moment lies outside the spheres of the atoms that count as magnetic, so these energies aren't couplings between those atoms' spins. The list leaves out further states, from +8.3 up."]}}